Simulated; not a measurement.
{"formula": "LiC6", "space_group": "P6/mmm", "property": "orbital make-up of the electronic states", "method": {"name": "r²SCAN, with Löwdin's projections of the states", "program": "our DFT code", "known_error": "In our tests on 61 crystals, our DFT code and VASP agreed within 0.05 eV on a centre and 1 point on a share nine times in ten, but another choice of orbitals often changes a share by 10 to 60% of itself, and typically moves a centre by 0.1 eV, or by 0.3 for an early metal's d and 0.7 for a metal's p."}, "notes": ["Our DFT code projects the states on free atoms' orbitals, made orthogonal by Löwdin's method, and our own script averages over energy, so counts and shares are approximate.", "A shell's centre is the mean energy of the middle 80% of its filled states, over all its element's atoms, and its marks are the means around their 10% and 90% points. Its count includes its share of the bonds, so a formally empty shell has one too.", "Energies are from the Fermi level, and states are counted down to −17 eV. A shell may have gaps between its marks, so its centre is a mean and needn't be a level. Weight in a distant band can pull a mark far out, and the centre too.", "Densities of states are of both spins, and are converged to about 5%, except beside narrow peaks and in dips. Those at the Fermi level are averaged over about 0.1 eV, so beside a steep edge they take in its tail.", "The rest of the states lies in shells that aren't named, such as most elements' outer s, or in no orbital, as between the atoms. Most metals' empty p shells aren't projected on, so their neighbours' counts and shares take in part of that weight."], "structure": {"cell": {"a": 4.306, "c": 3.681}, "sites": [["Li", "1a", 0, 0, 0], ["C", "6k", 0.3336, 0, 0.5]], "relaxed_in": "r²SCAN", "starting_structure": "a calculated one from the Materials Project"}, "values": {"filled_shells": {"C 2p": {"electrons_per_atom": 2.9, "centre_eV": -8.08, "lower_mark_eV": -13.5, "upper_mark_eV": -3.5}}, "states_at_the_fermi_level_per_eV_per_atom": 0.16, "mean_states_per_eV_per_atom_in_ranges_from_the_fermi_level": {"−1.5 to 0 eV": 0.091, "−0.3 to 0 eV": 0.15, "0 to 0.3 eV": 0.16, "0 to 1.5 eV": 0.13}, "shares_at_the_fermi_level_percent": {"C 2p": 94, "the rest": 6}, "states_at_the_fermi_level_per_eV_per_atom_of_its_element": {"C 2p": 0.17}}, "ground_state": {"method": "r²SCAN", "program": "our DFT code", "energy_above_hull_meV_per_atom": 2, "magnetic_order": "none"}, "notes_on_the_results": {"notes": ["Within 1.5 eV of the Fermi level the density of states, per eV and atom and averaged over about 0.1 eV, is highest (0.17) at +0.35 eV. Within 1.5 eV of the Fermi level it is lowest (0.021) at the lower end of that range."]}, "run_times": {"this_property": ["Our DFT code, r²SCAN single point with density of states (7 atoms, 10×10×10 k-mesh, 18×18×18 k-mesh for the density of states): 12 s on 4 vCPUs (AMD EPYC)."]}}